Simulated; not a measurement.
{"formula": "Mg5TeSe4", "space_group": "I-4m2", "property": "relaxed structure and formation energy", "method": {"name": "r²SCAN+rVV10", "program": "dft", "known_error": "On compounds with a large volume per atom in our tests, it missed measured formation enthalpies by 0.06 eV per atom and volumes by 1.7% on average. Its competing phases and elements may have used any of our builds. Put on one zero, their energies agreed within 0.13 meV per atom in nine of ten, but about one magnetic run in fifty ended in another state."}, "notes": ["A learned potential took the relaxation's first steps, and DFT finished it. No distortion of lower symmetry was looked for, except any that an order of spins or orbitals brings, so the crystal may be unstable against one.", "The values with spin–orbit coupling rest on a further run, with no atom moved. All the others leave it out.", "The hull is built from a list of measured and predicted phases of these elements, in the same method. Most of those were relaxed by a learned potential and then loosely by DFT, which in a few left the potential's cell as it was.", "A label such as Mg1 counts that element's sites, in the structure's order.", "The formation energy is relative to hcp Mg, trigonal Te and trigonal Se.", "The gap in r²SCAN+rVV10 is typically 20 to 30% too narrow, by our tests."], "structure": {"cell": {"a": 4.274, "c": 29.988}, "sites": [["Mg", "2a", 0, 0, 0], ["Mg", "4e", 0, 0, 0.1925], ["Mg", "4e", 0, 0, 0.4041], ["Te", "2c", 0, 0.5, 0.25], ["Se", "4f", 0, 0.5, 0.048], ["Se", "4f", 0, 0.5, 0.6441]], "relaxed_in": "r²SCAN+rVV10", "before_relaxation": {"source": "a calculated one, made by putting other elements into a structure from the Materials Project or the Crystallography Open Database and relaxing it with the learned potential PET-OMat", "space_group": "I-4m2", "cell": {"a": 4.326, "c": 30.316}, "sites": [["Mg", "2a", 0, 0, 0], ["Mg", "4e", 0, 0, 0.1927], ["Mg", "4e", 0, 0, 0.4039], ["Te", "2c", 0, 0.5, 0.25], ["Se", "4f", 0, 0.5, 0.048], ["Se", "4f", 0, 0.5, 0.6442]]}}, "values": {"formation_energy_eV_per_atom": -1.354, "energy_above_hull_meV_per_atom": 30, "cohesive_energy_eV_per_atom": 3.59, "band_gap_eV": 2.49, "gap_is_direct": false, "least_direct_gap_eV": 2.67, "density_g_per_cm3": 3.43, "volume_Å3_per_atom": 27.39, "magnetic_order": "none", "formation_energy_with_spin_orbit_eV_per_atom": -1.351, "band_gap_with_spin_orbit_eV": 2.43, "least_direct_gap_with_spin_orbit_eV": 2.43, "dimensions_of_bonding": 3, "is_polar": false, "nearest_neighbours_Å": {"Mg–Se": 2.58, "Mg–Te": 2.75}, "neighbours": {"Mg1": "4 Se at 2.58 Å [MgSe₄ tetrahedron]", "Mg2": "2 Se at 2.58 Å and 2 Te at 2.75 Å [MgSe₂Te₂ tetrahedron, angles 102 to 112°]", "Mg3": "4 Se at 2.58 Å [MgSe₄ tetrahedron]", "Te": "4 Mg at 2.75 Å", "Se1": "4 Mg at 2.58 Å", "Se2": "4 Mg at 2.58 Å"}, "lowest_mixture_of_other_formulas": [{"formula": "MgSe", "space_group": "Fm-3m", "share_of_atoms": 0.8, "formation_energy_eV_per_atom": -1.473, "structure_is_from": "the Materials Project"}, {"formula": "MgTe", "space_group": "P6_3mc", "share_of_atoms": 0.2, "formation_energy_eV_per_atom": -1.029, "structure_is_from": "the Materials Project"}], "energy_above_that_mixture_meV_per_atom": 30}, "notes_on_the_results": {"notes": ["Through their 4 Se, Mg1 and Mg3 each share corners with 12 Mg (Mg–Se–Mg 108 to 112°). Through its 2 Te and 2 Se, Mg2 shares corners with 12 Mg (Mg–Se/Te–Mg 102 to 113°).", "Another structure of this formula, one from Alexandria in space group P3m1, is level with the crystal, and has nearly the same volume.", "No moments survive from a start with parallel spins.", "The band gap is indirect, from the zone-boundary point k = (0.5, 0, 0.5) to Γ. The least direct gap lies at Γ. Here k is in the reciprocal axes of the conventional cell."]}, "run_times": {"relaxation_and_ground_state": ["The learned potential PET-MAD, first guess at the structure, which DFT may not use (10 atoms): 17 s on 4 vCPUs (AMD EPYC).", "r²SCAN+rVV10 single point, 3 runs (10 atoms): from 6 s (25 k-points) to 17 s (49 k-points, spin-polarised) on 4 vCPUs (Intel Xeon), summing to 38 s.", "r²SCAN+rVV10 relaxation (10 atoms, 49 k-points, 4 steps): 19 s on 4 vCPUs (Intel Xeon 6975P-C).", "r²SCAN+rVV10 single point with band energies, 2 runs (10 atoms, 49 k-points): 13 s (bands at 34 k-points) and 16 s (bands at 8 k-points) on 4 vCPUs.", "r²SCAN+rVV10+SOC single point with band energies (10 atoms, 25 k-points, bands at 8 k-points): 25 s on 4 vCPUs (Intel Xeon 6975P-C).", "Together these used 8.5 vCPU-minutes."]}}